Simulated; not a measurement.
{"series": "Capture at the (+3/+2) level of As_N in wurtzite GaN, alone and with a neighbouring defect", "what_changes": "the neighbour", "about": "These values are gathered from the members' own records, and the series may have further members that aren't given here. A pair of members is compared in the methods that have both. The methods disagree on it if two put it in opposite orders, each by more than any stated margin, and it's otherwise too close to tell if one is within that margin. Signs are counted likewise. A percentage is null where the mean size is within the margin. Agreement between methods doesn't show that they're right.", "quantities": [{"quantity": "the level above the valence band, in eV", "methods_and_checks": ["DFT, in supercells of 120 to 224 sites, with the screened hybrid HSE06, r²SCAN with 1/ε∞ of exact exchange (DD-r²SCAN), the middle-range hybrid HISS and plain r²SCAN. Each has its own band edges and its own curves, along the line between the two charges' minima. A small v is a vacancy. HSE06's levels passed their lab check, missing 55 measured ones, mostly in Si, Ge and GaN, by 0.13 eV on average (10% of the gap), while HISS's and r²SCAN's failed it. HSE06's differences within a host missed by 0.14 eV, nearly their own mean size, its only three in oxides were about 0.4 eV too shallow, and no gate oxide or silicon nitride was checked."], "members": [{"member": "As_N–v_N", "note": "+2 is never the stable charge. Its own record has further notes. It's outside the gap in r²SCAN.", "DD-r²SCAN": 0.76, "HISS": 1.0, "r²SCAN": -0.05}, {"member": "As_N–F_i", "note": "+2 is never the stable charge. Its own record has further notes. In As_N–F_i(+3), As has left its site. In As_N–F_i(+2), As has left its site.", "HSE06": 1.05, "DD-r²SCAN": 1.17, "HISS": 1.42, "r²SCAN": 0.39}, {"member": "As_N–Mg_Ga", "note": "+2 is never the stable charge. Its own record has further notes. In As_N–Mg_Ga(+3), Mg has left its site. In As_N–Mg_Ga(+2), Mg has left its site. It's outside the gap in r²SCAN. The search for starts, in HSE06 or r²SCAN, met a state well under its own lowest As_N–Mg_Ga(+3), at this charge or another, in which the host had rearranged further or another defect had formed. That state wasn't taken as a start.", "DD-r²SCAN": 0.65, "HISS": 0.8, "r²SCAN": -0.08}, {"member": "As_N–Ca_Ga", "note": "Its own record has further notes. In As_N–Ca_Ga(+3), Ca has left its site. In As_N–Ca_Ga(+3), As has left its site. In As_N–Ca_Ga(+2), Ca has left its site. It's outside the gap in r²SCAN.", "HSE06": 0.42, "DD-r²SCAN": 0.47, "HISS": 0.66}, {"member": "As_N–Zn_Ga", "note": "+2 is never the stable charge. Its own record has further notes. In As_N–Zn_Ga(+3), As has left its site. It's outside the gap in r²SCAN. The search for starts, in HSE06 or r²SCAN, met a state well under its own lowest As_N–Zn_Ga(+3), at this charge or another, in which the host had rearranged further or another defect had formed. That state wasn't taken as a start.", "HSE06": 0.24, "DD-r²SCAN": 0.34, "r²SCAN": -0.48}]}, {"quantity": "the mean of the two charges' relaxation energies, in eV", "methods_and_checks": ["DFT, in supercells of 120 to 224 sites, with the screened hybrid HSE06, r²SCAN with 1/ε∞ of exact exchange (DD-r²SCAN), the middle-range hybrid HISS and plain r²SCAN. Each has its own band edges and its own curves, along the line between the two charges' minima. A small v is a vacancy. These missed their lab check: 20 in HSE06, mostly in GaN, were too large by 0.17 eV on average (53% of their mean), as an offset and not a factor, though changes within a host were good to 28%."], "members": [{"member": "As_N–v_N", "note": "+2 is never the stable charge. Its own record has further notes.", "HSE06": 0.86, "DD-r²SCAN": 0.89, "HISS": 0.94, "r²SCAN": 0.78}, {"member": "As_N–F_i", "note": "+2 is never the stable charge. Its own record has further notes. In As_N–F_i(+3), As has left its site. In As_N–F_i(+2), As has left its site.", "HSE06": 1.59, "DD-r²SCAN": 1.65, "HISS": 1.84, "r²SCAN": 1.42}, {"member": "As_N–Mg_Ga", "note": "+2 is never the stable charge. Its own record has further notes. In As_N–Mg_Ga(+3), Mg has left its site. In As_N–Mg_Ga(+2), Mg has left its site.", "HSE06": 1.41, "DD-r²SCAN": 1.47, "HISS": 1.68, "r²SCAN": 1.18}, {"member": "As_N–Ca_Ga", "note": "Its own record has further notes. In As_N–Ca_Ga(+3), Ca has left its site. In As_N–Ca_Ga(+3), As has left its site. In As_N–Ca_Ga(+2), Ca has left its site.", "HSE06": 1.27, "DD-r²SCAN": 1.29, "HISS": 1.52, "r²SCAN": 0.98}, {"member": "As_N–Zn_Ga", "note": "+2 is never the stable charge. Its own record has further notes. In As_N–Zn_Ga(+3), As has left its site. r²SCAN's rests on an extended curve.", "HSE06": 1.4, "DD-r²SCAN": 1.43, "HISS": 1.62, "r²SCAN": 1.16}], "agreement": {"margin": 0.03, "all methods": {"on_each_member's_sign": {"agree": 5, "disagree": 0}, "on_each_pair's_order": {"agree": 9, "disagree": 0, "too_close_to_tell": 1}}, "DD-r²SCAN against HSE06": {"on_each_member's_sign": {"agree": 5, "disagree": 0}, "on_each_pair's_order": {"agree": 9, "disagree": 0, "too_close_to_tell": 1}, "mean_difference": 0.04, "mean_absolute_difference_as_percent_of_the_mean_size": 3.1, "mean_absolute_difference_in_changes_between_members_as_percent_of_their_mean_size": 6.9}, "HISS against HSE06": {"on_each_member's_sign": {"agree": 5, "disagree": 0}, "on_each_pair's_order": {"agree": 9, "disagree": 0, "too_close_to_tell": 1}, "mean_difference": 0.214, "mean_absolute_difference_as_percent_of_the_mean_size": 16.4, "mean_absolute_difference_in_changes_between_members_as_percent_of_their_mean_size": 25.6}, "r²SCAN against HSE06": {"on_each_member's_sign": {"agree": 5, "disagree": 0}, "on_each_pair's_order": {"agree": 9, "disagree": 0, "too_close_to_tell": 1}, "mean_difference": -0.202, "mean_absolute_difference_as_percent_of_the_mean_size": 15.5, "mean_absolute_difference_in_changes_between_members_as_percent_of_their_mean_size": 30.6}}}, {"quantity": "the classical barrier to capturing an electron, in eV, where the level is in the gap and the curves give one under 2.5", "methods_and_checks": ["DFT, in supercells of 120 to 224 sites, with the screened hybrid HSE06, r²SCAN with 1/ε∞ of exact exchange (DD-r²SCAN), the middle-range hybrid HISS and plain r²SCAN. Each has its own band edges and its own curves, along the line between the two charges' minima. A small v is a vacancy. These missed their lab check: half of 16 in HSE06 were 0.12 to 2.3 eV where the measured activation energy is under 0.09, so a high one doesn't show that the real capture is slow."], "members": [{"member": "As_N–v_N", "note": "+2 is never the stable charge. Its own record has further notes. HSE06's and DD-r²SCAN's rest on an extended curve."}, {"member": "As_N–F_i", "note": "+2 is never the stable charge. Its own record has further notes. In As_N–F_i(+3), As has left its site. In As_N–F_i(+2), As has left its site. HSE06's, DD-r²SCAN's, HISS's and r²SCAN's rest on an extended curve.", "HSE06": 0.0, "DD-r²SCAN": 0.05, "HISS": 0.01, "r²SCAN": 0.0}, {"member": "As_N–Mg_Ga", "note": "+2 is never the stable charge. Its own record has further notes. In As_N–Mg_Ga(+3), Mg has left its site. In As_N–Mg_Ga(+2), Mg has left its site. HSE06's is 0.3 to 0.6, by where the extension begins. In HSE06 the range of the electron's barrier includes an extension from a point at which two orbitals seem to mix, which tends to be too high."}, {"member": "As_N–Ca_Ga", "note": "Its own record has further notes. In As_N–Ca_Ga(+3), Ca has left its site. In As_N–Ca_Ga(+3), As has left its site. In As_N–Ca_Ga(+2), Ca has left its site. HSE06's, DD-r²SCAN's and HISS's rest on an extended curve."}, {"member": "As_N–Zn_Ga", "note": "+2 is never the stable charge. Its own record has further notes. In As_N–Zn_Ga(+3), As has left its site. HSE06's is not found, as the level stops moving."}]}, {"quantity": "the classical barrier to capturing a hole, in eV, where the level is in the gap and the curves give one under 2.5", "methods_and_checks": ["DFT, in supercells of 120 to 224 sites, with the screened hybrid HSE06, r²SCAN with 1/ε∞ of exact exchange (DD-r²SCAN), the middle-range hybrid HISS and plain r²SCAN. Each has its own band edges and its own curves, along the line between the two charges' minima. A small v is a vacancy. These missed their lab check: half of 16 in HSE06 were 0.12 to 2.3 eV where the measured activation energy is under 0.09, so a high one doesn't show that the real capture is slow."], "members": [{"member": "As_N–v_N", "note": "+2 is never the stable charge. Its own record has further notes.", "HSE06": 0.02, "DD-r²SCAN": 0.0, "HISS": 0.0}, {"member": "As_N–F_i", "note": "+2 is never the stable charge. Its own record has further notes. In As_N–F_i(+3), As has left its site. In As_N–F_i(+2), As has left its site.", "HSE06": 0.02, "DD-r²SCAN": 0.0, "HISS": 0.0}, {"member": "As_N–Mg_Ga", "note": "+2 is never the stable charge. Its own record has further notes. In As_N–Mg_Ga(+3), Mg has left its site. In As_N–Mg_Ga(+2), Mg has left its site."}, {"member": "As_N–Ca_Ga", "note": "Its own record has further notes. In As_N–Ca_Ga(+3), Ca has left its site. In As_N–Ca_Ga(+3), As has left its site. In As_N–Ca_Ga(+2), Ca has left its site.", "DD-r²SCAN": 0.06, "HISS": 0.06}, {"member": "As_N–Zn_Ga", "note": "+2 is never the stable charge. Its own record has further notes. In As_N–Zn_Ga(+3), As has left its site."}]}]}